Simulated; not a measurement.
{"formula": "C20H22CuN4O8", "space_group": "P-1", "property": "relaxed structure and formation energy", "method": {"name": "r²SCAN+rVV10", "program": "dft", "known_error": "On molecular and organic crystals with hydrogen in our tests, none with a Hubbard U, it put 14 formation energies 0.1 eV per atom below their measured enthalpies, and made volumes 5% too small, on average. Its competing phases and elements may have used any of our builds. Put on one zero, their energies agreed within 0.13 meV per atom in nine of ten, but about one magnetic run in fifty ended in another state."}, "notes": ["The hull is built from a list of measured and predicted phases of these elements, in the same method. Most of those were relaxed by a learned potential and then loosely by DFT, which in a few left the potential's cell as it was.", "In our tests the cohesive energies of 22 transition metals missed by 0.4 eV per atom on average, and a compound carries its elements' errors in proportion.", "The formation energy leaves out zero-point energy, which matters with so much hydrogen, and in our tests those of compounds rich in N–H bonds lay 0.06 to 0.19 eV per atom below their measured enthalpies.", "The cohesive energy is relative to free atoms, and not to free molecules.", "An organic compound can lie far above the hull and still keep, since its bonds change only over high barriers.", "The groups are judged by their atoms' distances, and leave out bonds to metals.", "A label such as N1 counts that element's sites, in the structure's order.", "The formation energy is relative to N₂ molecules, H₂ molecules, fcc Cu, graphite and O₂ molecules.", "Our list of phases has no other structure of this formula, so none was compared.", "r²SCAN binds monovalent Cu in oxides too weakly against divalent Cu and the metal, by about 0.1 eV for each Cu atom in our test against measurement. So it makes Cu₂O unstable against CuO and Cu, though the real one is stable.", "Without a U, the gap in r²SCAN+rVV10 of a compound with moments on an open d shell can be several times too narrow.", "r²SCAN+rVV10 can choose the wrong magnetic order, or give one to a crystal that really has none."], "caution": "Some of these results are doubtful; see the notes after them.", "structure": {"cell": {"a": 6.289, "b": 6.577, "c": 12.033, "alpha": 96.29, "beta": 96.24, "gamma": 103.34}, "sites": [["N", "2i", 0.2353, 0.1173, 0.1261], ["N", "2i", 0.4288, 0.7487, 0.7879], ["H", "2i", -0.0126, 0.6483, 0.4085], ["H", "2i", 0.049, 0.6267, 0.9176], ["H", "2i", 0.0813, 0.0515, 0.2719], ["H", "2i", 0.1313, 0.7306, 0.6115], ["H", "2i", 0.1881, 0.6944, 0.0445], ["H", "2i", 0.1539, 0.2801, 0.8412], ["H", "2i", 0.2103, 0.2001, 0.4697], ["H", "2i", 0.2659, 0.6718, 0.7771], ["H", "2i", 0.3786, 0.2204, 0.8468], ["H", "2i", 0.3562, 0.2723, 0.6723], ["H", "2i", 0.4992, 0.2255, 0.0327], ["Cu", "1a", 0, 0, 0], ["C", "2i", 0.1631, 0.6818, 0.4361], ["C", "2i", 0.2113, 0.6195, 0.2329], ["C", "2i", 0.2319, 0.1169, 0.2396], ["C", "2i", 0.2446, 0.7269, 0.5498], ["C", "2i", 0.3046, 0.6772, 0.3548], ["C", "2i", 0.3864, 0.2317, 0.4962], ["C", "2i", 0.4422, 0.2007, 0.2955], ["C", "2i", 0.4418, 0.2004, 0.1121], ["C", "2i", 0.4713, 0.7657, 0.5857], ["C", "2i", 0.4683, 0.2737, 0.6098], ["O", "2i", 0.0052, 0.5351, 0.2084], ["O", "2i", 0.1158, 0.7447, 0.9787], ["O", "2i", 0.2244, 0.1672, 0.8571], ["O", "2i", 0.3368, 0.6567, 0.1589]], "relaxed_in": "r²SCAN+rVV10", "before_relaxation": {"source": "a measured one from the Crystallography Open Database", "space_group": "P-1", "cell": {"a": 6.371, "b": 6.877, "c": 12.225, "alpha": 95.8, "beta": 97.36, "gamma": 105.45}, "sites": [["N", "2i", 0.2369, 0.1184, 0.1289], ["N", "2i", 0.4293, 0.7412, 0.7803], ["H", "2i", 0.0115, 0.6543, 0.408], ["H", "2i", 0.0494, 0.6842, 0.9289], ["H", "2i", 0.1096, 0.061, 0.2729], ["H", "2i", 0.1522, 0.7343, 0.5956], ["H", "2i", 0.1563, 0.723, 0.0292], ["H", "2i", 0.1754, 0.2884, 0.8563], ["H", "2i", 0.238, 0.2075, 0.4741], ["H", "2i", 0.2896, 0.6824, 0.7679], ["H", "2i", 0.3301, 0.1822, 0.858], ["H", "2i", 0.3762, 0.2733, 0.6617], ["H", "2i", 0.4913, 0.2309, 0.0527], ["Cu", "1a", 0, 0, 0], ["C", "2i", 0.1626, 0.6818, 0.4314], ["C", "2i", 0.2052, 0.6193, 0.2312], ["C", "2i", 0.2342, 0.1148, 0.2414], ["C", "2i", 0.2469, 0.7278, 0.5443], ["C", "2i", 0.3018, 0.6763, 0.3529], ["C", "2i", 0.3891, 0.2356, 0.4975], ["C", "2i", 0.4408, 0.2016, 0.2993], ["C", "2i", 0.4418, 0.2071, 0.1198], ["C", "2i", 0.4708, 0.7644, 0.5816], ["C", "2i", 0.4722, 0.2769, 0.6102], ["O", "2i", 0.0009, 0.5289, 0.2057], ["O", "2i", 0.1138, 0.7585, 0.9801], ["O", "2i", 0.2272, 0.1807, 0.866], ["O", "2i", 0.3297, 0.6629, 0.1602]]}}, "values": {"formation_energy_eV_per_atom": -0.382, "energy_above_hull_meV_per_atom": 159, "cohesive_energy_eV_per_atom": 4.96, "band_gap_eV": 1.7, "gap_is_direct": false, "least_direct_gap_eV": 1.72, "density_g_per_cm3": 1.78, "volume_Å3_per_atom": 8.67, "magnetic_order": "ferromagnetic", "kind_of_order_is_decided_in_this_method": false, "net_moment_μB_per_formula_unit": 1.0, "covalent_groups_of_non_metals_per_formula_unit": {"C10H7N2O2": 2, "H2O": 4}, "dimensions_of_bonding": 0, "is_polar": false, "nearest_neighbours_Å": {"H–O": 0.97, "N–H": 1.02, "H–C": 1.07, "C–O": 1.26, "N–C": 1.32, "C–C": 1.38, "N–Cu": 1.95}, "neighbours": {"N1": "2 C at 1.32 and 1.37 Å (107° apart) and 1 Cu at 1.95 Å", "N2": "1 H at 1.02 Å and 2 C at 1.34 and 1.38 Å (C–N–C 108°)", "H1, H3, H4, H7, H10 and H11": "1 C at 1.07 to 1.09 Å", "H2 and H5": "1 O at 0.99 to 1.00 Å, facing 1 O at 1.65 to 1.71 Å (O–H···O 163 to 169°)", "H6 and H9": "1 O at 0.97 to 0.98 Å, facing 1 O at 1.80 to 1.85 Å (O–H···O 171 to 173°)", "H8": "1 N at 1.02 Å, facing 1 O at 1.96 Å (N–H···O 160°)", "Cu": "2 N at 1.95 Å and 4 O (2 at 1.98 and 2 at 2.53 Å) [CuN₂O₄ octahedron, uneven bonds, angles 87 to 93°]", "C1, C4, C6 and C10": "1 H at 1.08 to 1.09 Å and 2 C at 1.38 to 1.40 Å (C–C–C 120 to 121°)", "C2": "2 O at 1.26 and 1.27 Å (123° apart) and 1 C at 1.49 Å", "C3": "1 H at 1.08 Å, 1 N at 1.37 Å and 1 C at 1.38 Å (N–C–C 109°)", "C5 and C9": "3 C at 1.39 to 1.49 Å", "C7": "2 C at 1.38 and 1.45 Å and 1 N at 1.38 Å", "C8": "1 H at 1.07 Å and 2 N at 1.32 and 1.34 Å (N–C–N 110°)", "O1 and O4": "1 C at 1.26 to 1.27 Å", "O2": "2 H at 0.99 and 1.00 Å (111° apart) and 1 Cu at 1.98 Å", "O3": "2 H at 0.97 and 0.98 Å (105° apart) and 1 Cu at 2.53 Å"}, "lowest_mixture_of_other_formulas": [{"formula": "(NH4)2CO3·H2O", "space_group": "Pnma", "share_of_atoms": 0.464, "formation_energy_eV_per_atom": -0.855, "structure_is_from": "OQMD"}, {"formula": "C", "share_of_atoms": 0.336}, {"formula": "NH3·H2O", "space_group": "Pbca", "share_of_atoms": 0.127, "formation_energy_eV_per_atom": -0.675}, {"formula": "H2O", "space_group": "R-3", "share_of_atoms": 0.054, "formation_energy_eV_per_atom": -1.067, "structure_is_from": "the Materials Project"}, {"formula": "Cu", "share_of_atoms": 0.018}], "energy_above_that_mixture_meV_per_atom": 159}, "measured": ["The calculation began from the structure of COD 4511704 (Chen et al., Crystal Growth & Design, 2014, doi:10.1021/cg401811c)."], "notes_on_the_results": {"notes": ["DFT reaches this structure both by itself and after a learned potential has taken the relaxation's first steps. No distortion of lower symmetry was looked for, except any that an order of spins or orbitals brings, so the crystal may be unstable against one.", "The lowest orders that were compared lie within 1 meV per magnetic atom of each other, so in this method the crystal would order only below about 10 K, if at all, unless other pairs of spins couple more strongly.", "Its volume ends 6% smaller than in the measured structure from which it began. The calculation leaves out thermal and zero-point expansion.", "The strongest bonds, judged by their lengths, form separate CuC₂₀O₈N₄H₂₂ groups, and the shortest contact between those is H–O at 1.65 Å. Between atoms other than H it is O–O at 2.64 Å.", "The magnetic order is undecided, since the lowest states are too close to rank with confidence.", "The band gap is indirect, from the zone-boundary point k = (0.5, 0, 0) to the zone-boundary point k = (0.5, −0.5, 0). Both edges of the gap belong to the minority spin. The least direct gap within one spin lies at the zone-boundary point k = (0.5, 0, 0). Here k is in the reciprocal axes of the conventional cell."]}, "run_times": {"relaxation_and_ground_state": ["The learned potential PET-MAD, first guess at the structure, which DFT may not use (55 atoms): 43 s on 4 vCPUs (AMD EPYC).", "r²SCAN+rVV10 single point, 17 runs: from 7 s (55 atoms, 24 k-points, light settings) to 20 s (110 atoms, 16 k-points, spin-polarised, light settings) on 16 vCPUs (AMD EPYC), summing to 4.3 min.", "r²SCAN+rVV10 relaxation, 6 runs (spin-polarised): from 18 s (55 atoms, 24 k-points, 2 steps) to 89 s (110 atoms, 48 k-points, 2 steps) on 16 vCPUs (AMD EPYC), summing to 4.9 min.", "r²SCAN+rVV10 single point with band energies, 2 runs (55 atoms, 96 k-points, spin-polarised): 49 s (bands at 45 k-points) and 77 s (bands at 107 k-points) on 16 vCPUs (AMD EPYC).", "Together these used 3.1 vCPU-hours."]}}